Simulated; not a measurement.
{"fragment": "NH3", "formula": "H3N", "face": "C54-TiSi₂(111)", "about": "Part of a network of reactions for the thermal atomic layer deposition of TiSi2 on itself. The slab was cut from the crystal at rev-vdW-DF2's lattice (a = 4.805, b = 8.267, c = 8.541 Å), and is 6.9 Å thick, with its lowest 42% of atoms held and Si outermost. In rev-vdW-DF2 it had the lowest surface energy of 26 endings of 9 low-index faces that aren't polar, each in its smallest cell, at chemical potentials midway between those of the film's equilibria with its two neighbouring solids. In rev-vdW-DF2's tests of this slab with Cl, CO and an adatom, a finer k-mesh than the energies' moved an energy of adsorption by up to 0.01 eV (1.1%), a wider cell (where the site was the same) by 0.006 eV (0.5%), and more held layers by 0.04 eV (3.5%), where the percentages are of those energies' mean size. The film is taken to be this form of the crystal, though it may grow in another, or be amorphous.", "method": "Plane-wave PAW DFT. rev-vdW-DF2 made the structures and vibrations, from starts that learned potentials proposed, and r²SCAN+rVV10, optB88-vdW and RPBE are single points on those structures. optB88-vdW is close kin to rev-vdW-DF2, so their agreement shows little, and RPBE has no dispersion, so it binds large fragments too weakly. A star marks what is adsorbed. Each fragment is alone in its cell on a clean face, where a film that grows is crowded and rough. Energies are electronic, with no zero-point energy unless they say so. The slab is Ti24Si48, with its lowest 30 atoms held, in a cell of 1.36 nm² by 22.5 Å, with a dipole correction. Its k-mesh is 2×2 shifted for structures and 3×3 for energies, which are extrapolated from a Gaussian smearing of 0.2 eV. Each energy had a search for lower electronic states. rev-vdW-DF2's also tested for a magnet, and the other methods have spin only where it found one. Free molecules and solids were relaxed in rev-vdW-DF2 too, in cells and meshes of their own, and each method has one cutoff for them and the slab. Atoms count as bonded within 1.22 times the sum of their covalent radii plus 0.1 Å, and hollows of different stacking aren't told apart. Wavenumbers are with the slab held still, so by the reduced mass the stretch of a bond to one of its atoms is too low, by up to about half where that atom is much the lighter.", "search": "The learned potential PET-MAD relaxed 32 starts, which were made by docking it at random sites. It then tried 16 changes to the lowest. Another learned potential relaxed 96 more starts. DFT relaxed 4 of the proposed structures.", "known_errors": ["Against 9 binding energies of H, O and small molecules on Ru, Rh and Ir, derived from measurements, the mean absolute error was 0.33 eV (29% of the mean size) in rev-vdW-DF2, 0.49 (43%) in r²SCAN+rVV10, 0.33 (29%) in optB88-vdW and 0.29 (25%) in RPBE. In rev-vdW-DF2, all of them were too strong. RPBE's error is mostly that of NH₃ and two alkanes, which it binds too weakly or not at all. In rev-vdW-DF2, 7 differences between them of over 0.2 eV (0.61 on average) were 25% off, and 100% had the right sign. So rev-vdW-DF2 missed our pass mark (0.2 eV and 25%, with differences under 50% off and 85% right in sign). Trends between faces are barely tested. No measured case had a halogen, a precursor or a large ligand, or was on Mo or a compound.", "A random 75 early fragments were searched again, about three times as hard and from another seed. In rev-vdW-DF2 that found a state over 0.1 eV lower (3% of a mean formation energy) in 6 of them, by at most 0.8 eV. The larger ones among them had had about 50 to 65 starts on PET-MAD, where later ones have 112."], "adsorption_energy_eV": {"reaction": "NH3(g) → NH3*", "rev-vdW-DF2": -0.69, "r²SCAN+rVV10": -0.77, "optB88-vdW": -0.69, "RPBE": -0.23, "range": "0.54 eV, 91% of their mean size (0.08 eV without RPBE)", "signs": "agree"}, "desorption": {"about": "Whole, by detailed balance with an ideal gas, assuming that every collision sticks with no barrier, on 15 sites a nm². It may react sooner. The adsorbate's atoms vibrate harmonically on a rigid slab, with imaginary modes and those under 50 cm⁻¹ raised to that, which understates the entropy of what is loosely bound.", "°C": [200, 300, 400], "rev-vdW-DF2_zero_point_change_on_adsorbing_eV": 0.11, "free_energy_of_adsorption_at_10_Pa_eV": {"rev-vdW-DF2": [0.5, 0.72, 0.95], "r²SCAN+rVV10": [0.42, 0.65, 0.87], "optB88-vdW": [0.5, 0.73, 0.95]}, "log10_rate_constant_per_s": {"rev-vdW-DF2": [9.6, 10.6, 11.3], "r²SCAN+rVV10": [8.8, 10.0, 10.8], "optB88-vdW": [9.6, 10.7, 11.4], "range": [0.8, 0.7, 0.6]}, "unbound_at_this_structure_or_too_weakly_bound_for_a_rate_in": ["RPBE"]}, "in_rev-vdW-DF2": {"bonded": "N to 1 Ti", "bonds_to_the_slab_Å": {"N1–Ti(s)": [2.37]}, "own_bonds_Å": {"N1–H2": 1.02, "N1–H3": 1.03, "N1–H4": 1.02}, "bader_charge_e": 0.04, "bader_charges_e": {"N1": -1.07, "H2": 0.37, "H3": 0.37, "H4": 0.37}, "work_function_eV": {"clean": 4.68, "with_it": 4.13}, "d_band_centre_of_the_bonded_atoms_when_clean_eV": 1.13, "largest_move_of_a_slab_atom_Å": 0.19, "wavenumbers_cm-1": "116 172 230 258 534 555 1168 1587 1590 3314 3421 3436", "poses_and_their_eV_above_it_on_the_structures_mesh": [["N to 1 Ti", 0.0], ["N to 1 Si", 0.12], ["N to 1 Si", 0.17]], "structure_Å": "N1 0.00 0.00 1.51; H2 -0.75 0.50 2.01; H3 0.89 0.41 1.81; H4 -0.01 -0.97 1.84; Ti(s) -0.36 0.19 -0.82"}, "run_times": ["a search for a fragment's poses with the learned potential PET-MAD (76 atoms): 162 s on 16 vCPUs (AMD EPYC).", "relaxations with a learned potential, and not DFT (76 atoms): 9 s on one shared H100.", "rev-vdW-DF2 relaxation of a slab, 5 runs (72 to 76 atoms): 25 to 226 s each on 16 vCPUs (AMD EPYC).", "rev-vdW-DF2 single point on a slab, with a search for lower electronic states, 3 runs (72 to 76 atoms): 15 to 249 s each on 16 vCPUs (AMD EPYC).", "r²SCAN+rVV10 single point on a slab, with a search for lower electronic states, 2 runs (72 to 76 atoms): 68 to 127 s each on 16 vCPUs (AMD EPYC).", "optB88-vdW single point on a slab, with a search for lower electronic states, 2 runs (72 to 76 atoms): 23 to 52 s each on 16 vCPUs (AMD EPYC).", "RPBE single point on a slab, with a search for lower electronic states, 2 runs (72 to 76 atoms): 31 to 37 s each on 16 vCPUs (AMD EPYC).", "rev-vdW-DF2 force constants of an adsorbate by finite differences in the DFT code (76 atoms): 336 s on 16 vCPUs (AMD EPYC)."]}